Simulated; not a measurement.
{"formula": "MgTe2O5", "space_group": "Pbcn", "property": "relaxed structure and ground state", "method": {"name": "LDA", "program": "dft", "in_general": "The crystal is relaxed with density functional theory in a plane-wave PAW code, using LDA, the local density approximation, with spin. DFT starts from a learned potential's guess (PET-MAD or PET-OMat) where that lies near the starting structure, and from the starting structure too where the guess goes far. A few collinear magnetic orders are tried wherever a moment survives, and the relaxation keeps the starting symmetry unless such an order lowers it. All this is at 0 K, for perfectly ordered crystals, without zero-point energy, spin–orbit coupling, a Hubbard U or long-range dispersion forces.", "caveats": ["Its PAW files were made for PBE, and in tests two programs' LDA formation energies typically differed by 0.01 eV per atom, and by 0.02 in oxides."]}, "structure": {"cell": {"a": 7.198, "b": 10.485, "c": 5.861}, "sites": [["Mg", "4c", 0, 0.0577, 0.25], ["Te", "8d", 0.1329, 0.3469, 0.0034], ["O", "4c", 0, 0.447, 0.25], ["O", "8d", 0.1486, 0.0629, 0.5485], ["O", "8d", 0.1912, 0.2069, 0.1928]], "relaxed_in": "LDA", "starting_structure": "a measured one from the Crystallography Open Database", "before_relaxation": {"space_group": "Pbcn", "cell": {"a": 7.239, "b": 10.658, "c": 5.988}, "sites": [["Mg", "4c", 0, 0.0567, 0.25], ["Te", "8d", 0.1334, 0.3454, 0.01], ["O", "4c", 0, 0.4375, 0.25], ["O", "8d", 0.1494, 0.0658, 0.5487], ["O", "8d", 0.1906, 0.2054, 0.1816]]}}, "values": {"volume_Å3_per_atom": 13.82, "density_g_per_cm3": 5.4, "formation_energy_eV_per_atom": -1.768, "band_gap_eV": 2.29, "least_direct_gap_eV": 2.29, "magnetic_order": "none"}, "measured": ["Measured at 295 K: a = 7.239 Å, b = 10.658 Å and c = 5.988 Å (Weil, Acta Crystallographica E, 2005; COD 2207243). The relaxed volume is 4.3% smaller. In the measured cell, the relaxed fractional coordinates put every atom within 0.11 Å of its measured place."], "notes_on_the_results": {"notes": ["Relaxed MgTe₂O₅: space group Pbcn, 32 atoms in the primitive cell, 13.82 Å³ per atom, 5.40 g/cm³", "Neighbours: Mg has 6 O (2 at 2.03, 2 at 2.05 and 2 at 2.11 Å). Te has 4 O (3 at 1.85 to 2.03 and 1 at 2.29 Å). O1 has 2 Te at 2.03 Å (118° apart). O2 has 1 Te at 1.85 Å and 2 Mg at 2.03 and 2.05 Å. O3 has 2 Te at 1.89 and 2.29 Å and 1 Mg at 2.11 Å. The shortest Mg–Mg distance is 3.17 Å.", "Formation energy: −1.768 eV per atom, from hcp Mg (space group P6_3/mmc), trigonal Te (space group P3_121) and O₂ molecules.", "Magnetism: no moments survive from a start with parallel spins.", "Band gap (LDA): 2.29 eV, direct, at Γ."]}, "run_times": {"this_calculation": ["The learned potential PET-MAD, first guess at the structure, which DFT may not use (32 atoms): 9 s on 4 vCPUs (AMD EPYC).", "LDA single point, 2 runs (32 atoms): 23 s (24 k-points, spin-polarised) and 23 s (90 k-points) on 4 vCPUs (AMD EPYC).", "LDA relaxation (32 atoms, 24 k-points, 8 steps): 13 s on 16 vCPUs (AMD EPYC).", "LDA single point with band energies (32 atoms, 24 k-points, bands at 57 k-points): 11 s on 16 vCPUs (AMD EPYC).", "LDA single point with band energies, 2 runs (32 atoms, 24 k-points): 16 s (bands at 14 k-points) and 22 s (bands at 10 k-points) on 4 vCPUs (AMD EPYC).", "Together these used 13 vCPU-minutes."]}}